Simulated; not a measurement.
{"formula": "La2Pt3AuGe4", "space_group": "P-4m2", "property": "Bader charges", "method": {"name": "r²SCAN, with Bader's analysis of the density", "program": "our DFT code", "known_error": "In our tests on over 100 crystals, our DFT code's and VASP's mean charges of an element differed by 0.01 e in the median, and by about 0.3 e at most, in perchlorates, where our DFT code's match a calculation with all the electrons."}, "notes": ["Sites are numbered by element in the order of the structure's list, and are given only where an element's atoms differ by 0.05 e or more.", "A Bader charge is not an oxidation state: in a salt it's usually smaller, and in an alloy it also counts how the atoms share the space.", "Our own script averages the atoms' charges, and gives any maximum of the density on a bond between two like atoms of a non-metal or metalloid to those atoms.", "Electrons between the atoms, as in an electride, count as an atom's unless the density has a maximum there.", "The values leave out spin–orbit coupling."], "structure": {"cell": {"a": 4.44, "c": 10.039}, "sites": [["La", "2g", 0, 0.5, 0.2543], ["Pt", "1a", 0, 0, 0], ["Pt", "2g", 0, 0.5, 0.6172], ["Au", "1b", 0.5, 0.5, 0], ["Ge", "1c", 0.5, 0.5, 0.5], ["Ge", "1d", 0, 0, 0.5], ["Ge", "2g", 0, 0.5, 0.8648]], "relaxed_in": "r²SCAN", "starting_structure": "a calculated one from the Alexandria database"}, "values": {"mean_charges_e": {"La": 1.65, "Pt": -1.16, "Au": -0.72, "Ge": 0.23}, "charges_of_unlike_sites_e": {"Pt1": -0.94, "Pt2": -1.27, "Ge1": 0.29, "Ge2": 0.28, "Ge3": 0.17}, "mean_basin_volumes_Å3": {"La": 21.2, "Pt": 23.2, "Au": 22.0, "Ge": 16.0}}, "ground_state": {"method": "r²SCAN", "program": "our DFT code", "energy_above_hull_meV_per_atom": 17, "magnetic_order": "none"}, "run_times": {"this_property": ["Our DFT code, r²SCAN single point with Bader charges (10 atoms, 432 k-points): 49 s on 4 vCPUs (AMD EPYC)."]}}